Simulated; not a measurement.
{"material": "CoAl(110) on TiSi-ended Ti₅Si₃(10−11) (Mn₅Si₃ structure)", "family": "metal films on silicides and a germanide", "design": {"metal": "CoAl(110)", "substrate": "Ti5Si3(10-11):TiSi"}, "interface": "CoAl(110) on TiSi-ended Ti₅Si₃(10−11) (Mn₅Si₃ structure)", "metal_structure": "caesium chloride", "model": "A clean film on a clean face, at 0 K. It is strained to a common cell with at least six of its atoms to a layer, and never to a smaller one or a multiple of that, even where the two lattices match, so it usually meets the face at many different sites. The work of adhesion is the work to part them, or twice the metal's surface energy if that is less. The contact angle follows from it by the Young–Dupré equation.", "method": "r²SCAN+rVV10 with PAW at 450 eV, in the DFT code. The learned potential PET-MAD searched for the face's reconstruction and the film's placing, and DFT relaxed the lowest that it found, with the ceramic's lower half held and the film's outer layers rigid. There is no dipole correction. Each material's crystal and surface energy, and an insulator's band edges, were calculated once beforehand, and aren't among this design's timed runs.", "check_against_measurements": {"summary": "No measurement of wetting was found for these crystals, so the values are unchecked. On insulating oxides and halides, the same method's changes were 0.73 J/m² off, against 0.84 for predicting none.", "properties": {}}, "known_limit": "The work to part is the strained film's, while the metal's surface energy is the unstrained one. The contact angle, the cap on the work of adhesion and any interface energy therefore mix the two, and may be biased where the strain changes the film's area by over 5%, as it does in this cell. The size of that bias wasn't calculated.", "warnings": ["This face's ending names its highest atoms, or an ionic crystal's highest cation, which needn't make up its whole outer plane.", "The film is perfectly ordered, and none of its elements is let gather at a face. Its contact angle is only formal."], "work_of_adhesion_J_per_m2": 3.2, "work_to_part_J_per_m2": 3.2, "work_to_part_before_sides_relax_J_per_m2": 3.89, "work_to_part_by_PET_MAD_J_per_m2": 2.78, "given_back_as_sides_relax_J_per_m2": {"film": 0.41, "ceramic": 0.28}, "contact_angle_degrees": 79, "metal_surface_energy_J_per_m2": 2.67, "ceramic_surface_energy_mean_of_both_faces_J_per_m2": 2.6, "first_layer_above_highest_ceramic_atom_angstrom": 1.85, "first_layer_to_nearest_ceramic_atom": {"Al–Ti": {"least_angstrom": 2.56, "mean_angstrom": 2.78, "film_atoms": 6, "film_atoms_near_the_least": 6, "near_means_within_angstrom": 0.35}, "Al–Si": {"least_angstrom": 2.48, "mean_angstrom": 2.97, "film_atoms": 6, "film_atoms_near_the_least": 4, "near_means_within_angstrom": 0.35}, "Co–Ti": {"least_angstrom": 2.31, "mean_angstrom": 2.82, "film_atoms": 6, "film_atoms_near_the_least": 3, "near_means_within_angstrom": 0.35}, "Co–Si": {"least_angstrom": 2.23, "mean_angstrom": 2.64, "film_atoms": 6, "film_atoms_near_the_least": 2, "near_means_within_angstrom": 0.35}}, "in_the_top_angstrom_of_a_cell_of_the_bare_face": "3 Ti and 3 Si", "area_angstrom2": 61.0, "film_principal_strains": [-0.0285, -0.0675], "angle_as_laid_between_film_shortest_in_plane_bond_and_face_shortest_repeat_degrees": 36.4, "k_mesh": [4, 3, 1], "crystals": ["Ti₅Si₃ is indexed in P63/mcm, with a = 7.432 Å, c = 5.100 Å, as DFT relaxed it. It started from the Crystallography Open Database's entry 1541130, which PET-MAD relaxed first.", "CoAl is indexed in Pm-3m, with a = 2.818 Å, as DFT relaxed it. It started from the Materials Project's entry mp-284, which PET-MAD relaxed first."], "structure_relaxed_by_PET_MAD": {"cell_angstrom": [[3.064, 6.771, 0.0], [-9.014, 0.0, 0.0], [0.0, 0.0, 29.928]], "elements": ["Ti", "Ti", "Si", "Ti", "Ti", "Si", "Ti", "Si", "Ti", "Ti", "Si", "Ti", "Ti", "Si", "Ti", "Si", "Ti", "Ti", "Si", "Ti", "Ti", "Si", "Ti", "Si", "Ti", "Ti", "Si", "Ti", "Ti", "Si", "Ti", "Si", "Ti", "Ti", "Si", "Ti", "Ti", "Si", "Ti", "Si", "Ti", "Ti", "Si", "Ti", "Ti", "Si", "Ti", "Si", "Al", "Al", "Al", "Al", "Al", "Al", "Co", "Co", "Co", "Co", "Co", "Co", "Al", "Al", "Al", "Al", "Al", "Al", "Co", "Co", "Co", "Co", "Co", "Co", "Al", "Al", "Al", "Al", "Al", "Al", "Co", "Co", "Co", "Co", "Co", "Co", "Al", "Al", "Al", "Al", "Al", "Al", "Co", "Co", "Co", "Co", "Co", "Co"], "positions_angstrom": [[-3.651, 2.605, 5.5], [1.181, 2.77, 5.7], [-3.85, 0.12, 5.846], [-1.268, 0.476, 5.846], [-5.739, 4.661, 6.399], [-7.718, 0.254, 6.165], [-2.682, 5.23, 6.44], [-1.295, 3.04, 6.533], [-5.732, 1.572, 7.215], [0.328, 4.964, 7.283], [-4.104, 3.46, 7.873], [-2.686, 1.252, 7.895], [0.307, 1.906, 8.243], [2.285, 6.273, 8.226], [-4.134, 5.951, 8.548], [-1.558, 6.375, 8.6], [-6.443, 3.924, 9.23], [-1.888, 3.914, 9.218], [-6.73, 1.439, 9.786], [-4.148, 1.856, 9.914], [0.384, 5.937, 10.229], [-1.565, 1.589, 10.231], [-5.594, 6.61, 10.554], [-4.212, 4.385, 10.652], [0.372, 2.917, 11.261], [-2.573, 6.261, 11.217], [2.0, 4.791, 11.885], [-5.636, 2.553, 11.878], [-2.509, 3.237, 12.22], [-3.694, 0.797, 12.226], [-1.095, 0.551, 12.566], [-7.547, 0.969, 12.676], [-0.352, 5.254, 13.349], [-4.75, 5.274, 13.205], [-0.609, 2.768, 13.955], [-7.024, 3.167, 14.02], [-5.598, 0.513, 14.231], [-4.376, 2.954, 14.072], [-2.584, 1.103, 14.518], [1.924, 5.688, 14.587], [-2.512, 4.266, 15.343], [-8.553, 0.738, 15.407], [-0.956, 6.212, 15.906], [0.502, 4.026, 16.194], [-5.333, 4.558, 15.982], [-6.565, 2.072, 16.336], [-4.055, 2.066, 16.382], [-1.47, 2.141, 16.499], [0.48, 6.959, 18.034], [1.956, 10.421, 18.452], [-2.107, 8.053, 18.543], [-0.527, 11.489, 18.208], [-4.627, 9.249, 18.497], [-6.115, 5.877, 18.263], [-0.004, 9.201, 18.467], [-1.532, 5.86, 18.148], [-2.566, 10.298, 18.238], [-4.134, 7.031, 17.971], [-5.024, 11.498, 18.456], [-6.601, 8.136, 18.444], [1.205, 8.665, 20.443], [-0.342, 5.313, 20.384], [-1.306, 9.811, 20.387], [-2.84, 6.394, 20.337], [-3.774, 10.935, 20.4], [-5.309, 7.518, 20.373], [-0.808, 7.543, 20.432], [0.705, 10.941, 20.419], [-3.318, 8.662, 20.468], [-4.835, 5.278, 20.368], [-5.805, 9.805, 20.475], [-7.327, 6.423, 20.402], [0.432, 6.982, 22.435], [1.964, 10.368, 22.435], [-2.061, 8.111, 22.435], [-0.53, 11.496, 22.435], [-4.555, 9.239, 22.435], [-6.087, 5.854, 22.435], [-0.048, 9.239, 22.435], [-1.58, 5.854, 22.435], [-2.542, 10.368, 22.435], [-4.074, 6.982, 22.435], [-5.036, 11.496, 22.435], [-6.568, 8.111, 22.435], [1.198, 8.675, 24.428], [-0.334, 5.29, 24.428], [-1.296, 9.804, 24.428], [-2.827, 6.418, 24.428], [-3.789, 10.932, 24.428], [-5.321, 7.547, 24.428], [-0.814, 7.547, 24.428], [0.717, 10.932, 24.428], [-3.308, 8.675, 24.428], [-4.84, 5.29, 24.428], [-5.802, 9.804, 24.428], [-7.334, 6.418, 24.428]]}, "structure_relaxed_by_DFT": {"cell_angstrom": [[3.064, 6.771, 0.0], [-9.014, 0.0, 0.0], [0.0, 0.0, 29.928]], "elements": ["Ti", "Ti", "Si", "Ti", "Ti", "Si", "Ti", "Si", "Ti", "Ti", "Si", "Ti", "Ti", "Si", "Ti", "Si", "Ti", "Ti", "Si", "Ti", "Ti", "Si", "Ti", "Si", "Ti", "Ti", "Si", "Ti", "Ti", "Si", "Ti", "Si", "Ti", "Ti", "Si", "Ti", "Ti", "Si", "Ti", "Si", "Ti", "Ti", "Si", "Ti", "Ti", "Si", "Ti", "Si", "Al", "Al", "Al", "Al", "Al", "Al", "Co", "Co", "Co", "Co", "Co", "Co", "Al", "Al", "Al", "Al", "Al", "Al", "Co", "Co", "Co", "Co", "Co", "Co", "Al", "Al", "Al", "Al", "Al", "Al", "Co", "Co", "Co", "Co", "Co", "Co", "Al", "Al", "Al", "Al", "Al", "Al", "Co", "Co", "Co", "Co", "Co", "Co"], "positions_angstrom": [[-3.651, 2.605, 5.5], [1.181, 2.77, 5.7], [-3.85, 0.12, 5.846], [-1.268, 0.476, 5.846], [-5.739, 4.661, 6.399], [-7.718, 0.254, 6.165], [-2.682, 5.23, 6.44], [-1.295, 3.04, 6.533], [-5.732, 1.572, 7.215], [0.328, 4.964, 7.283], [-4.104, 3.46, 7.873], [-2.686, 1.252, 7.895], [0.307, 1.906, 8.243], [2.285, 6.273, 8.226], [-4.134, 5.951, 8.548], [-1.558, 6.375, 8.6], [-6.443, 3.924, 9.23], [-1.888, 3.914, 9.218], [-6.73, 1.439, 9.786], [-4.148, 1.856, 9.914], [0.384, 5.937, 10.229], [-1.565, 1.589, 10.231], [-5.594, 6.61, 10.554], [-4.212, 4.385, 10.652], [0.392, 2.908, 11.237], [-2.568, 6.26, 11.205], [1.99, 4.788, 11.908], [-5.636, 2.549, 11.869], [-2.502, 3.227, 12.204], [-3.693, 0.799, 12.239], [-1.086, 0.546, 12.542], [-7.54, 0.95, 12.68], [-0.337, 5.259, 13.383], [-4.732, 5.244, 13.173], [-0.595, 2.756, 13.943], [-7.005, 3.136, 14.024], [-5.576, 0.491, 14.209], [-4.354, 2.916, 14.044], [-2.548, 1.058, 14.524], [1.966, 5.659, 14.534], [-2.505, 4.244, 15.279], [-8.517, 0.705, 15.364], [-0.972, 6.195, 15.909], [0.547, 4.026, 16.189], [-5.323, 4.518, 15.978], [-6.543, 2.008, 16.332], [-4.03, 2.065, 16.37], [-1.443, 2.138, 16.453], [0.476, 6.97, 18.059], [1.957, 10.428, 18.399], [-2.098, 8.06, 18.528], [-0.515, 11.497, 18.167], [-4.613, 9.264, 18.479], [-6.12, 5.885, 18.217], [-0.012, 9.21, 18.438], [-1.541, 5.873, 18.166], [-2.548, 10.308, 18.222], [-4.126, 7.026, 18.133], [-5.025, 11.498, 18.408], [-6.582, 8.149, 18.385], [1.21, 8.675, 20.409], [-0.334, 5.317, 20.356], [-1.3, 9.82, 20.376], [-2.839, 6.401, 20.328], [-3.774, 10.948, 20.377], [-5.32, 7.532, 20.36], [-0.803, 7.544, 20.406], [0.714, 10.949, 20.384], [-3.321, 8.67, 20.43], [-4.838, 5.29, 20.315], [-5.804, 9.819, 20.443], [-7.33, 6.431, 20.373], [0.433, 6.989, 22.422], [1.964, 10.374, 22.422], [-2.061, 8.117, 22.422], [-0.529, 11.503, 22.422], [-4.555, 9.246, 22.422], [-6.087, 5.86, 22.422], [-0.048, 9.246, 22.422], [-1.58, 5.86, 22.422], [-2.542, 10.374, 22.422], [-4.074, 6.989, 22.422], [-5.036, 11.503, 22.422], [-6.568, 8.117, 22.422], [1.198, 8.682, 24.415], [-0.333, 5.296, 24.415], [-1.295, 9.81, 24.415], [-2.827, 6.424, 24.415], [-3.789, 10.938, 24.415], [-5.321, 7.553, 24.415], [-0.814, 7.553, 24.415], [0.718, 10.938, 24.415], [-3.308, 8.681, 24.415], [-4.84, 5.296, 24.415], [-5.802, 9.81, 24.415], [-7.334, 6.424, 24.415]]}, "run_times": ["search of a film's placings with PET-MAD (96 atoms): 100 s on 16 vCPUs (AMD EPYC).", "r²SCAN+rVV10 relaxation of a slab, 5 runs (48 to 96 atoms): 39 to 290 s each on 16 vCPUs (AMD EPYC, Intel Xeon)."]}